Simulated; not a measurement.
{"material": "amorphous Si₁O₀.₈N₀.₈ on monolayer WSe₂", "family": "amorphous insulators on monolayer channels", "design": {"channel": "WSe2", "host": "Si", "guest": null, "share": 0.2, "nitrogen": 0.5}, "what": "one periodic stack of amorphous Si₁O₀.₈N₀.₈ and monolayer WSe₂, with two interfaces", "formula": "W12H8N48O48Se24Si58", "method": "A stack is periodic, with one perfect trigonal prismatic sheet of 12 formula units between the two faces of a film of the insulator. The film was melted and quenched alone by the learned potential PET-MAD, with every mass set to 25 u, and four hydrogens on each face, which extra anions balance (two H₂O in an oxide). Restraints kept it within 21 Å, the anions apart, and each hydrogen on an anion near its face. That potential, with D3's dispersion, laid the sheet on the film and set the stack's height. Then r²SCAN+rVV10 relaxed its atoms for up to about eight steps at Γ, and r²SCAN at one other k-point lined up the sheet and the film's middle by the potentials at their atoms. The insulator's edges are medians over 5 cells of the glass alone, which PET-MAD quenched and r²SCAN relaxed. They are from PBE0 with 1/ε∞ of exact exchange, in one snapshot of PET-MAD's zero-point and 300 K vibrations. The sheet is cut from the 2H crystal, as r²SCAN+rVV10 relaxes that. Its edges are the free sheet's in HSE06, each moved as spin–orbit coupling moves r²SCAN's. The code is our DFT code, but for the crystal, the spin–orbit shifts and the glass's ε∞, which are VASP's.", "check_against_measurements": {"summary": "This method failed its check, against 20 barriers for holes by photoemission on MoS₂ and WS₂ of one or more layers. A change of insulator was 1.31 eV off (root mean square), where 0.5 was allowed and predicting no change gives 1.28. The values were 1.0 eV off, and the worst, one each of TiO₂ and ZnO, 2.5 eV. Three changes of channel on silica were 0.95 eV off, against 0.57. Six conduction edges by internal photoemission were from 0.4 eV too low to 1.4 eV too high. These figures are from before hydrogen was tethered to the anions in the melt. The channel's gap, which the barrier for electrons subtracts, is unchecked, as are the density, the permittivity and the bonds.", "properties": {}}, "caveats": ["The barriers rest on the dipoles of the film's faces, which the potential and the assumed amount of hydrogen set, and the standard errors leave that out. The potential feels no long-range field, and nothing keeps a film unpolarised. So a stack's barriers are for the film's middle, between faces whose own can differ by 2 eV. An insulator that is grown on a sheet may meet it quite differently, and its screening of the sheet's gap isn't included.", "A stack has a gap if r²SCAN gives it over 0.3 eV at its one k-point. The others are averaged in, and the mean is unsound if they are the majority.", "By our own rule, a cell is partly crystallised if its cations' strongest Bragg peak is over half a perfect crystal's. Glassy ones have 0.15 to 0.4 of it, and some lie between.", "The hybrid's gaps of these glasses can miss those of real films by about 2 eV either way. Silica's is 9.9 eV against a measured 8.9 (Afanas'ev and Stesmans, 2000).", "The quick quench leaves defects in some films, such as molecules of water, or silicon with under four anions."], "against_photoemission": "This very pair wasn't compared. In the check's SiO₂ on multilayer WSe₂, the insulator's conduction edge over the channel's valence edge is 0.41 eV below one group's measured value. Nitrogen moves the valence edge, and this design may miss by another amount.", "this_stack": {"electron_barrier_ev": 0.926, "hole_barrier_ev": 3.739, "r2scan_gap_at_one_k_point_ev": 2.186}, "mean_of_all_stacks": {"electron_barrier_ev": 1.85, "hole_barrier_ev": 2.815, "percent_with_a_gap": 50.0}, "partly_crystallised": false, "strongest_bragg_peak_of_the_cations": 0.211, "closest_pair_across_without_hydrogen": {"atoms": "Se–O", "angstrom": 3.13}, "hydrogens_on_no_anion": 0, "oxygens_with_two_or_more_hydrogens": 0, "silicons_with_under_four_anions": 7, "quench_ps": 14.4, "structure_from_learned_potential": {"lattice_angstrom": [[11.424, 0.0, 0.0], [-5.712, 9.894, 0.0], [0.0, 0.0, 26.537]], "sites_fractional": [["W", 0.1631, 0.6611, 0.0575], ["Se", 0.8299, 0.3275, 0.9945], ["Se", 0.8305, 0.3288, 0.1202], ["W", 0.3304, 0.9961, 0.0578], ["Se", 0.9965, 0.6608, 0.9947], ["Se", 0.9958, 0.6617, 0.1193], ["W", 0.1628, 0.162, 0.0576], ["Se", 0.8294, 0.8279, 0.9947], ["Se", 0.8289, 0.8269, 0.1195], ["W", 0.3298, 0.4946, 0.058], ["Se", 0.9964, 0.1617, 0.9946], ["Se", 0.9963, 0.1619, 0.1201], ["W", 0.4969, 0.828, 0.0585], ["Se", 0.1636, 0.4947, 0.9947], ["Se", 0.1628, 0.4951, 0.1202], ["W", 0.4969, 0.3285, 0.0578], ["Se", 0.1638, 0.9957, 0.9949], ["Se", 0.162, 0.9946, 0.12], ["W", 0.6631, 0.6603, 0.0576], ["Se", 0.33, 0.3285, 0.995], ["Se", 0.3297, 0.3282, 0.1206], ["W", 0.8302, 0.9949, 0.0577], ["Se", 0.4965, 0.6608, 0.9958], ["Se", 0.4971, 0.6612, 0.1208], ["W", 0.6635, 0.1622, 0.0579], ["Se", 0.3304, 0.8287, 0.9959], ["Se", 0.3293, 0.8284, 0.1204], ["W", 0.8289, 0.494, 0.0572], ["Se", 0.4973, 0.162, 0.995], ["Se", 0.4968, 0.1621, 0.1206], ["W", 0.9959, 0.828, 0.0571], ["Se", 0.6628, 0.4941, 0.9944], ["Se", 0.6636, 0.4949, 0.1207], ["W", 0.9965, 0.3282, 0.0573], ["Se", 0.663, 0.9946, 0.9957], ["Se", 0.6641, 0.9954, 0.1207], ["Si", 0.2514, 0.053, 0.5407], ["N", 0.5754, 0.8472, 0.8033], ["Si", 0.1098, 0.5962, 0.5098], ["Si", 0.6893, 0.44, 0.6689], ["Si", 0.4014, 0.7022, 0.4813], ["N", 0.9441, 0.8372, 0.4913], ["O", 0.8114, 0.5285, 0.3559], ["N", 0.4258, 0.619, 0.5299], ["Si", 0.4566, 0.2694, 0.4619], ["Si", 0.2051, 0.3664, 0.309], ["N", 0.5535, 0.6637, 0.3472], ["Si", 0.3782, 0.6477, 0.5884], ["Si", 0.3052, 0.4727, 0.6776], ["N", 0.982, 0.6039, 0.2414], ["N", 0.213, 0.901, 0.5098], ["Si", 0.6817, 0.8337, 0.7622], ["O", 0.0538, 0.3646, 0.437], ["N", 0.4831, 0.9921, 0.6618], ["Si", 0.5396, 0.6194, 0.6746], ["Si", 0.6867, 0.3014, 0.7659], ["N", 0.0505, 0.2476, 0.6031], ["N", 0.7754, 0.9728, 0.7195], ["N", 0.2003, 0.1072, 0.7481], ["N", 0.2477, 0.517, 0.6232], ["O", 0.63, 0.8881, 0.3961], ["N", 0.6711, 0.8659, 0.2645], ["N", 0.9552, 0.433, 0.6194], ["O", 0.7694, 0.1705, 0.657], ["O", 0.2885, 0.7442, 0.8174], ["O", 0.3419, 0.1821, 0.5067], ["Si", 0.2255, 0.7771, 0.6993], ["O", 0.4654, 0.8602, 0.4674], ["O", 0.9217, 0.951, 0.2226], ["O", 0.7761, 0.9302, 0.8819], ["O", 0.1222, 0.0632, 0.5612], ["O", 0.0564, 0.2032, 0.503], ["O", 0.2291, 0.4572, 0.7411], ["N", 0.4066, 0.3571, 0.7669], ["N", 0.3147, 0.3177, 0.305], ["Si", 0.7472, 0.0729, 0.5407], ["Si", 0.9603, 0.1025, 0.3645], ["Si", 0.8207, 0.8538, 0.518], ["Si", 0.1431, 0.7215, 0.8376], ["Si", 0.7498, 0.0019, 0.4366], ["N", 0.2519, 0.4932, 0.357], ["O", 0.8699, 0.1422, 0.2516], ["O", 0.2775, 0.4058, 0.4746], ["Si", 0.4197, 0.7263, 0.8294], ["N", 0.044, 0.2667, 0.3422], ["N", 0.174, 0.2758, 0.822], ["N", 0.4376, 0.1554, 0.3159], ["N", 0.2512, 0.3053, 0.6757], ["Si", 0.9567, 0.543, 0.7921], ["N", 0.0384, 0.9673, 0.8299], ["O", 0.3986, 0.1876, 0.6764], ["Si", 0.0849, 0.4134, 0.5951], ["Si", 0.8811, 0.9248, 0.6886], ["O", 0.5538, 0.2306, 0.801], ["N", 0.8615, 0.0085, 0.5466], ["Si", 0.9432, 0.2842, 0.2833], ["N", 0.7157, 0.092, 0.4779], ["Si", 0.4857, 0.8921, 0.4065], ["N", 0.0907, 0.643, 0.2443], ["O", 0.8407, 0.1097, 0.395], ["Si", 0.652, 0.7362, 0.2955], ["O", 0.5994, 0.698, 0.7273], ["Si", 0.0089, 0.2609, 0.829], ["O", 0.9495, 0.2758, 0.8796], ["Si", 0.1245, 0.3574, 0.4874], ["Si", 0.8339, 0.9874, 0.2623], ["N", 0.2235, 0.9281, 0.6887], ["O", 0.3784, 0.566, 0.8194], ["N", 0.3068, 0.9998, 0.592], ["N", 0.017, 0.7174, 0.7955], ["Si", 0.1403, 0.9083, 0.3607], ["O", 0.0145, 0.7842, 0.3307], ["O", 0.104, 0.6856, 0.6582], ["Si", 0.7971, 0.2883, 0.617], ["N", 0.8359, 0.3286, 0.3026], ["O", 0.9058, 0.9994, 0.3181], ["Si", 0.3257, 0.2422, 0.7162], ["Si", 0.4532, 0.2846, 0.818], ["Si", 0.9173, 0.8718, 0.4299], ["O", 0.8883, 0.645, 0.6001], ["O", 0.6306, 0.3504, 0.7188], ["Si", 0.8824, 0.961, 0.8359], ["Si", 0.9578, 0.579, 0.6387], ["Si", 0.4382, 0.5046, 0.4832], ["O", 0.9987, 0.0282, 0.4092], ["O", 0.068, 0.8566, 0.4185], ["O", 0.2882, 0.9253, 0.3712], ["O", 0.1681, 0.8212, 0.8844], ["O", 0.1725, 0.0546, 0.34], ["Si", 0.3269, 0.2049, 0.3382], ["Si", 0.8501, 0.679, 0.341], ["N", 0.9898, 0.2483, 0.7077], ["N", 0.7613, 0.6786, 0.2886], ["N", 0.9603, 0.855, 0.7234], ["Si", 0.4003, 0.6254, 0.3724], ["Si", 0.3652, 0.0365, 0.6548], ["O", 0.662, 0.0763, 0.8717], ["N", 0.7575, 0.8658, 0.4595], ["O", 0.0102, 0.4933, 0.3714], ["Si", 0.3031, 0.4175, 0.7924], ["O", 0.7972, 0.4374, 0.7959], ["O", 0.5721, 0.2259, 0.4748], ["O", 0.9113, 0.1005, 0.8092], ["N", 0.799, 0.8155, 0.7991], ["Si", 0.0906, 0.4147, 0.3802], ["Si", 0.953, 0.8242, 0.7861], ["O", 0.0143, 0.494, 0.7446], ["O", 0.787, 0.2199, 0.5625], ["Si", 0.8468, 0.4063, 0.356], ["Si", 0.424, 0.0846, 0.3724], ["Si", 0.6593, 0.1847, 0.4399], ["Si", 0.2539, 0.8419, 0.5642], ["N", 0.6343, 0.5495, 0.6477], ["N", 0.3882, 0.1987, 0.4023], ["Si", 0.6455, 0.7387, 0.4052], ["N", 0.7136, 0.7303, 0.5576], ["N", 0.7996, 0.7475, 0.3904], ["Si", 0.7673, 0.6772, 0.6106], ["N", 0.1099, 0.3831, 0.262], ["O", 0.8481, 0.5365, 0.6844], ["Si", 0.1156, 0.981, 0.7049], ["N", 0.485, 0.7929, 0.8876], ["Si", 0.8128, 0.1412, 0.7119], ["O", 0.5123, 0.3973, 0.8623], ["O", 0.7663, 0.3096, 0.4059], ["Si", 0.6326, 0.924, 0.8645], ["N", 0.5275, 0.435, 0.4732], ["Si", 0.051, 0.3741, 0.7526], ["O", 0.2416, 0.6478, 0.4729], ["O", 0.3169, 0.1535, 0.8391], ["N", 0.0359, 0.0461, 0.6653], ["N", 0.4729, 0.6387, 0.4359], ["O", 0.7486, 0.2038, 0.7522], ["O", 0.0488, 0.5556, 0.8421], ["N", 0.6395, 0.9503, 0.5821], ["O", 0.3832, 0.7612, 0.3739], ["N", 0.7884, 0.8209, 0.6418], ["Si", 0.0281, 0.13, 0.5569], ["O", 0.0187, 0.6417, 0.4765], ["N", 0.3682, 0.7937, 0.581], ["O", 0.6889, 0.3418, 0.6236], ["N", 0.0902, 0.4464, 0.5315], ["N", 0.5427, 0.0572, 0.3988], ["N", 0.5215, 0.7283, 0.6293], ["Si", 0.6813, 0.832, 0.5989], ["O", 0.127, 0.6814, 0.5616], ["Si", 0.0804, 0.2104, 0.6637], ["Si", 0.1758, 0.1229, 0.8114], ["Si", 0.0684, 0.8032, 0.4784], ["Si", 0.5, 0.9, 0.6196], ["H", 0.0159, 0.0179, 0.2197], ["H", 0.141, 0.4345, 0.2293], ["H", 0.8179, 0.7146, 0.2568], ["H", 0.4383, 0.1213, 0.281], ["H", 0.1286, 0.8786, 0.8798], ["H", 0.7581, 0.1469, 0.8763], ["H", 0.4341, 0.787, 0.9193], ["H", 0.5856, 0.4859, 0.8543]]}, "structure_after_r2scan": {"lattice_angstrom": [[11.424, 0.0, 0.0], [-5.712, 9.894, 0.0], [0.0, 0.0, 26.537]], "sites_fractional": [["W", 0.144, 0.6299, 0.0569], ["Se", 0.8107, 0.2966, 0.9933], ["Se", 0.8117, 0.2974, 0.1198], ["W", 0.3117, 0.9646, 0.057], ["Se", 0.9777, 0.6299, 0.9936], ["Se", 0.9769, 0.6299, 0.1195], ["W", 0.1443, 0.1311, 0.0567], ["Se", 0.8111, 0.7967, 0.9937], ["Se", 0.8103, 0.7955, 0.1195], ["W", 0.3109, 0.4634, 0.0569], ["Se", 0.9777, 0.1304, 0.9933], ["Se", 0.9781, 0.1317, 0.1194], ["W", 0.4783, 0.7967, 0.0575], ["Se", 0.1446, 0.4639, 0.9935], ["Se", 0.1438, 0.4632, 0.1196], ["W", 0.4775, 0.2967, 0.0566], ["Se", 0.1445, 0.9644, 0.9941], ["Se", 0.1439, 0.9639, 0.1197], ["W", 0.6444, 0.6297, 0.0567], ["Se", 0.311, 0.2973, 0.9936], ["Se", 0.3111, 0.2968, 0.1198], ["W", 0.8121, 0.9636, 0.0569], ["Se", 0.4775, 0.6294, 0.9943], ["Se", 0.4781, 0.6297, 0.1201], ["W", 0.6448, 0.1311, 0.057], ["Se", 0.3111, 0.7971, 0.9949], ["Se", 0.3112, 0.7972, 0.12], ["W", 0.811, 0.463, 0.0565], ["Se", 0.4781, 0.1303, 0.9937], ["Se", 0.4781, 0.1309, 0.1199], ["W", 0.9773, 0.7965, 0.0567], ["Se", 0.6444, 0.4632, 0.9936], ["Se", 0.6445, 0.4631, 0.1196], ["W", 0.9775, 0.2971, 0.0562], ["Se", 0.6452, 0.9641, 0.9949], ["Se", 0.6457, 0.9642, 0.1202], ["Si", 0.2539, 0.058, 0.5406], ["N", 0.5792, 0.8553, 0.8044], ["Si", 0.1131, 0.6027, 0.5099], ["Si", 0.6947, 0.4471, 0.6694], ["Si", 0.4054, 0.7091, 0.4815], ["N", 0.9469, 0.8432, 0.4902], ["O", 0.8114, 0.5344, 0.3544], ["N", 0.4294, 0.6241, 0.5296], ["Si", 0.4577, 0.2738, 0.4619], ["Si", 0.2056, 0.3708, 0.3086], ["N", 0.5547, 0.6707, 0.3466], ["Si", 0.3824, 0.6538, 0.5881], ["Si", 0.3102, 0.4786, 0.6783], ["N", 0.048, 0.647, 0.2454], ["N", 0.2146, 0.9059, 0.5097], ["Si", 0.6848, 0.8413, 0.7632], ["O", 0.0536, 0.3703, 0.4369], ["N", 0.4852, 0.9963, 0.662], ["Si", 0.5448, 0.6271, 0.6752], ["Si", 0.6922, 0.3094, 0.7669], ["N", 0.0564, 0.2541, 0.6031], ["N", 0.7792, 0.9803, 0.7198], ["N", 0.2051, 0.1121, 0.7485], ["N", 0.2524, 0.5234, 0.6237], ["O", 0.6327, 0.895, 0.3955], ["N", 0.6697, 0.8738, 0.2647], ["N", 0.9604, 0.4398, 0.6198], ["O", 0.773, 0.1778, 0.6574], ["O", 0.2916, 0.75, 0.8181], ["O", 0.3417, 0.1874, 0.5066], ["Si", 0.232, 0.7858, 0.6996], ["O", 0.4712, 0.8669, 0.4677], ["O", 0.9159, 0.9494, 0.2219], ["O", 0.7806, 0.9398, 0.8824], ["O", 0.1236, 0.0656, 0.562], ["O", 0.0665, 0.2116, 0.5031], ["O", 0.2353, 0.4667, 0.7407], ["N", 0.4105, 0.3631, 0.7674], ["N", 0.3182, 0.3256, 0.3052], ["Si", 0.7517, 0.0807, 0.5405], ["Si", 0.9601, 0.1076, 0.3634], ["Si", 0.8245, 0.8605, 0.5174], ["Si", 0.148, 0.7294, 0.8391], ["Si", 0.7525, 0.0087, 0.4362], ["N", 0.2524, 0.4985, 0.3569], ["O", 0.8728, 0.1488, 0.2502], ["O", 0.2805, 0.4151, 0.4715], ["Si", 0.4239, 0.7345, 0.8306], ["N", 0.0457, 0.2728, 0.3421], ["N", 0.1785, 0.2828, 0.8218], ["N", 0.4417, 0.1632, 0.3156], ["N", 0.2556, 0.3112, 0.6765], ["Si", 0.9624, 0.5512, 0.7937], ["N", 0.0414, 0.9755, 0.8303], ["O", 0.4025, 0.1938, 0.6765], ["Si", 0.0898, 0.4197, 0.595], ["Si", 0.8848, 0.9313, 0.6894], ["O", 0.5593, 0.2381, 0.8018], ["N", 0.8663, 0.0168, 0.5454], ["Si", 0.945, 0.29, 0.2819], ["N", 0.7189, 0.0992, 0.4777], ["Si", 0.488, 0.8977, 0.4065], ["N", 0.1546, 0.6774, 0.2504], ["O", 0.8419, 0.1164, 0.3944], ["Si", 0.652, 0.7433, 0.2944], ["O", 0.6034, 0.7062, 0.7276], ["Si", 0.0151, 0.2686, 0.8302], ["O", 0.9548, 0.2864, 0.8798], ["Si", 0.128, 0.3642, 0.4864], ["Si", 0.8331, 0.993, 0.261], ["N", 0.2275, 0.9347, 0.6884], ["O", 0.3809, 0.5734, 0.8196], ["N", 0.3127, 0.0062, 0.5915], ["N", 0.0221, 0.7257, 0.7967], ["Si", 0.1422, 0.9141, 0.3595], ["O", 0.0153, 0.7905, 0.3299], ["O", 0.1094, 0.6911, 0.6596], ["Si", 0.8018, 0.2959, 0.6173], ["N", 0.839, 0.3343, 0.3023], ["O", 0.9048, 0.0051, 0.3172], ["Si", 0.3301, 0.2478, 0.7171], ["Si", 0.4584, 0.2916, 0.8191], ["Si", 0.9184, 0.8774, 0.4289], ["O", 0.8955, 0.6546, 0.601], ["O", 0.6363, 0.3572, 0.7192], ["Si", 0.8862, 0.97, 0.8366], ["Si", 0.9636, 0.5862, 0.6391], ["Si", 0.4407, 0.5107, 0.4821], ["O", 0.9995, 0.0339, 0.4083], ["O", 0.0708, 0.8625, 0.4176], ["O", 0.29, 0.9307, 0.37], ["O", 0.1792, 0.8289, 0.886], ["O", 0.175, 0.0617, 0.3398], ["Si", 0.33, 0.212, 0.3378], ["Si", 0.8505, 0.6852, 0.3396], ["N", 0.9945, 0.2561, 0.7077], ["N", 0.7636, 0.6883, 0.2874], ["N", 0.9639, 0.8612, 0.7243], ["Si", 0.4014, 0.6305, 0.372], ["Si", 0.3692, 0.0433, 0.6546], ["O", 0.6649, 0.085, 0.8722], ["N", 0.7597, 0.8718, 0.459], ["O", 0.0106, 0.5, 0.3714], ["Si", 0.3094, 0.4249, 0.7934], ["O", 0.8027, 0.4456, 0.7967], ["O", 0.5721, 0.229, 0.4753], ["O", 0.915, 0.1095, 0.8092], ["N", 0.8027, 0.8247, 0.7996], ["Si", 0.0907, 0.4208, 0.3798], ["Si", 0.9563, 0.8319, 0.7873], ["O", 0.0205, 0.5018, 0.7462], ["O", 0.7911, 0.2274, 0.5627], ["Si", 0.8477, 0.4129, 0.3552], ["Si", 0.4258, 0.0898, 0.372], ["Si", 0.6608, 0.1912, 0.4397], ["Si", 0.258, 0.8477, 0.5637], ["N", 0.6403, 0.5576, 0.6486], ["N", 0.3922, 0.2052, 0.4019], ["Si", 0.6475, 0.7453, 0.4042], ["N", 0.7189, 0.7379, 0.5578], ["N", 0.801, 0.754, 0.3893], ["Si", 0.7731, 0.6851, 0.6109], ["N", 0.1124, 0.3875, 0.2612], ["O", 0.8538, 0.5427, 0.6848], ["Si", 0.1188, 0.9865, 0.7053], ["N", 0.4885, 0.8007, 0.8885], ["Si", 0.8173, 0.1486, 0.7124], ["O", 0.5132, 0.403, 0.8635], ["O", 0.7652, 0.3165, 0.4053], ["Si", 0.6362, 0.9325, 0.8661], ["N", 0.5287, 0.4387, 0.4739], ["Si", 0.0567, 0.3812, 0.7529], ["O", 0.2462, 0.6572, 0.4735], ["O", 0.3216, 0.1602, 0.8394], ["N", 0.0394, 0.0523, 0.666], ["N", 0.4765, 0.6453, 0.4355], ["O", 0.7551, 0.2127, 0.7529], ["O", 0.053, 0.5635, 0.8438], ["N", 0.6452, 0.958, 0.5823], ["O", 0.3838, 0.7659, 0.3749], ["N", 0.7929, 0.828, 0.6421], ["Si", 0.0328, 0.1364, 0.5567], ["O", 0.0216, 0.6472, 0.4764], ["N", 0.373, 0.8004, 0.5803], ["O", 0.6942, 0.3499, 0.6237], ["N", 0.0953, 0.4533, 0.5313], ["N", 0.5433, 0.0621, 0.3991], ["N", 0.5254, 0.7336, 0.6293], ["Si", 0.6855, 0.8384, 0.5993], ["O", 0.1305, 0.6873, 0.5619], ["Si", 0.0848, 0.2165, 0.6641], ["Si", 0.1803, 0.1288, 0.8119], ["Si", 0.0707, 0.8087, 0.4774], ["Si", 0.5044, 0.9081, 0.6188], ["H", 0.0088, 0.0157, 0.2157], ["H", 0.1438, 0.4327, 0.2273], ["H", 0.8204, 0.7247, 0.2556], ["H", 0.4412, 0.1276, 0.2808], ["H", 0.1312, 0.8784, 0.8887], ["H", 0.7604, 0.1553, 0.8778], ["H", 0.4379, 0.795, 0.9204], ["H", 0.6005, 0.4831, 0.8623]]}, "definitions": "The barrier for holes is the channel's valence edge less the insulator's, and that for electrons is the insulator's conduction edge less the channel's. By our own rule, the glass's valence edge passes over one filled level for every 20 anions, which in oxides usually puts it 0.2 to 0.7 eV under the highest, and with nitrogen can put it further. Its conduction edge passes over up to as many empty levels that are spread over fewer than ten atoms.", "run_times": ["r²SCAN and HSE06 on the channel in our DFT code, 2 runs (3 to 12 atoms): 24 to 45 s each on 16 vCPUs (AMD EPYC, Intel Xeon).", "melt, quench and vibrations of the glass with PET-MAD, 6 runs (125 atoms): 1,807 to 3,124 s each on 4 vCPUs (AMD EPYC).", "r²SCAN relaxation of the glass in our DFT code, 5 runs (125 atoms): 89 to 434 s each on 16 vCPUs (AMD EPYC).", "levels of the glass in our DFT code, once with HSE06 and twice with dielectric-dependent PBE0, 5 runs (125 atoms): 281 to 481 s each on 16 vCPUs (AMD EPYC, Intel Xeon).", "r²SCAN relaxation of the glass in our DFT code, with no result: 279 s on 16 vCPUs (AMD EPYC).", "melt and quench of the film with PET-MAD, 16 runs (162 atoms): 1,185 to 2,936 s each on 4 vCPUs (AMD EPYC, Intel Xeon).", "relaxation of the sheet on the film with PET-MAD and D3, 16 runs (198 atoms): 242 to 964 s each on 4 vCPUs (AMD EPYC, Intel Xeon).", "r²SCAN+rVV10 relaxation of the stack in our DFT code, 16 runs (198 atoms): 96 to 207 s each on 16 vCPUs (AMD EPYC, Intel Xeon)."]}